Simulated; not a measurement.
{"formula": "Ni2VGa", "space_group": "I4/mmm", "property": "optical response and colour of a metal", "method": {"name": "r²SCAN", "program": "dft", "known_error": "In our tests on 21 metals, its reflectance near 633 nm missed the measured one by 4 percentage points in the median, but by 19 to 28 in copper, TiN and AuAl₂, and in an earlier test by 38 in VN."}, "notes": ["The spectrum is that of independent particles, without local fields or spin–orbit coupling. The free electrons' damping isn't calculated, but taken as 0.1 eV. The transitions between bands are smeared by 0.1 eV, and their lifetimes, which would smooth peaks and dips, are left out.", "A reflectance is a flat surface's at normal incidence, and the colour is that of its mirror reflection in daylight. They and ε are means over polarisations. The film is free-standing and has that mean ε, and the sunlight is AM1.5G. The sphere is far smaller than the wavelength, and a value for a range is a mean over photon energy.", "These are the figures of the magnetic order that is given, and can change much with that order. The plasma energy and colour can be far off if the moments are false.", "The lowest plasmon is taken as the first energy at which ε₁ rises through zero with an ε₂ under 2, or under 5 if that zero is sharp. The strongest peak of energy loss can lie far higher. Over 8 eV ε₁ often grazes zero, so the plasmon can be many eV wide, and another zero could have counted. Its energy hasn't been tested against measurement.", "The remaining notes are on the crystal's structure and ground state.", "r²SCAN can give a metal moments that are too large, or that the real one lacks, and can choose the wrong order."], "caution": "The crystal's structure or ground state is in some doubt; see the notes after the results.", "structure": {"cell": {"a": 3.912, "c": 6.235}, "sites": [["Ni", "4d", 0, 0.5, 0.25], ["V", "2a", 0, 0, 0], ["Ga", "2b", 0, 0, 0.5]], "relaxed_in": "r²SCAN", "starting_structure": "a guess, made by putting other elements into another crystal's structure, and relaxing or resizing it with learned potentials"}, "values": {"unscreened_plasma_energy_of_free_electrons_eV": 3.03, "least_unscreened_plasma_energy_over_polarisations_eV": 2.4, "polarisation_of_plasmon_and_onset": "across c", "lowest_plasmon_eV": 16.63, "interband_onset_eV": null, "reflectance_percent": {"450 nm": 57, "550 nm": 52, "633 nm": 49, "650 nm": 49}, "permittivity_at_633_nm": {"ε1": 11, "ε2": 20}, "interband_ε2": {"0.5 eV": 70, "0.75 eV": 47, "1 eV": 34, "1.25 eV": 22, "1.5 eV": 17, "2 eV": 20, "3 eV": 22, "5 eV": 7.4}, "colour_CIELAB": {"L*": 77, "a*": -2, "b*": -5, "C*": 5}, "sunlight_absorbed_by_an_opaque_piece_percent": 45, "daylight_through_a_10_nm_film_percent": 18, "width_of_hyperbolic_range_eV": 0.0, "absorption_of_a_small_sphere_in_water_um2_per_um3": {"400 to 700 nm": 9.4, "700 to 1350 nm": 5.5}, "mean_interband_ε2_from_800_to_2500_nm": 36}, "ground_state": {"method": "r²SCAN", "program": "dft", "energy_above_hull_meV_per_atom": 10, "magnetic_order": "antiferromagnetic", "kind_of_order_is_decided_in_this_method": false}, "notes_on_the_results": {"notes": ["The free electrons' plasma energy is 3.03 eV (3.3 across c and 2.4 along c). The plasmon is given for light polarised across c, where the crystal conducts best. That polarisation's ε₁ first rises through zero at 1.29 eV, but with an ε₂ of 22 that is too damped to count as a plasmon. The lowest zero that is sharp, or has little loss, is the plasmon at 16.63 eV.", "Up to 8 eV, the mean ε₂ of the transitions between bands has a local peak of 28 at 2.5 eV. For light polarised across c, the ε₂ of the transitions between bands is already over 1 at 0.3 eV, the lowest energy that is looked at, so no onset is given. A clear window, in which it stays under 1 just above the plasmon, is looked for only where the plasmon lies under 5 eV.", "The absorption of a small sphere of it in water has no strong, clear peak between 0.5 and 5 eV, but rises to 68 μm² per μm³ by 5 eV. The sphere's plasmon needs ε₁ near −3.5 and a small ε₂.", "From 0.3 eV, the lowest energy that is looked at, to 0.63 eV, ε₁ is negative for one polarisation and positive for another, and that is the widest of several such stretches. But to count as hyperbolic it has to be larger in size than ε₂ in both, and no such range is 0.05 eV wide. Within that stretch it comes nearest at 0.30 eV, where ε is −33 + 105i across c and 17 + 114i along c.", "The remaining notes are on the crystal's structure and ground state.", "The magnetic order is undecided, since the lowest states are too close to rank with confidence."]}, "run_times": {"this_property": ["r²SCAN single point with independent-particle optics (8 atoms, 2,400 k-points, 600-point k-mesh for the optics, 126 bands, k·p interpolation between the k-points, spin-polarised): 62 s on 16 vCPUs (AMD EPYC)."]}}